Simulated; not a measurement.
{"formula": "TeSe5", "space_group": "C2", "property": "point defect", "of": {"defect": "As on Se's site", "site": ["Se", "2b", 0, 0.9516, 0.5]}, "method": {"name": "DD-RSH-CAM supercell at one k-point, with the atoms held where r²SCAN+rVV10 left them after a search in PBEsol, and corrected for its size", "program": "VASP 6.6.1, with our DFT code for the band gap and the permittivities, and pydefect 0.10.1 for the correction", "known_error": "Four deep acceptors' levels were 0.4 to 1.2 eV deeper than measured."}, "notes": ["Charges from +1 to −1 were calculated, in a supercell of 48 atoms whose images lie 11.4 Å apart. There, at one mean-value k-point, away from Γ, VASP relaxed eleven defect structures with PBEsol, and then, with r²SCAN+rVV10, the best at each charge that the defect held. A relaxation stops, often at its first step in the second functional, once it is predicted to gain under 4 meV more in the first or 8 meV in the second, and that gain is counted. One that runs out of steps may have up to 50 meV left. The size correction (after Kumagai and Oba) uses a static permittivity of 12.1 to 19.0 by axis. Of three sites it is on the one that is lowest at a charge of −1, by 0.09 and 0.20 eV in PBEsol. Its other charges were started only there, and on another site its levels may differ. Of the five sites that Se has, only three were calculated.", "Only the nearest neighbours are listed, so longer bonds may be left out.", "The remaining notes are on the crystal's structure and ground state.", "Without spin–orbit coupling, a narrow gap in r²SCAN+rVV10 of a compound of Sb, Te, Hg or Tl can be too wide as well as too narrow."], "caution": "Some of these results are doubtful; see the notes after them.", "structure": {"cell": {"a": 7.542, "b": 4.278, "c": 10.382, "beta": 90.66}, "sites": [["Te", "2a", 0, 0, 0], ["Se", "2b", 0, 0.9516, 0.5], ["Se", "4c", 0.1146, 0.6126, 0.3391], ["Se", "4c", 0.1149, 0.6164, 0.824]], "relaxed_in": "r²SCAN+rVV10", "starting_structure": "a calculated one, made by putting other elements into a structure from the Materials Project or the Crystallography Open Database and relaxing it with the learned potential PET-OMat"}, "values": {"host_band_gap_eV": 1.35, "stable_charges": [1, -1], "transition_levels": [{"charges": "+1/-1", "above_valence_band_eV": 0.54, "below_conduction_band_eV": 0.81}]}, "ground_state": {"method": "r²SCAN+rVV10", "program": "our DFT code", "energy_above_hull_meV_per_atom": 1, "magnetic_order": "none"}, "notes_on_the_results": {"notes": ["VASP then ran DD-RSH-CAM on two of the defect's structures and on the perfect cell, with the atoms held. Those are the states that were stable in r²SCAN or might become so, and the hybrid hasn't tested any other charge. The valence-band top is the perfect cell's highest level, moved by r²SCAN's step from its k-point to the true top, and the gap of 1.3 eV is DD-RSH-CAM's by our DFT code. These values leave out spin–orbit coupling, which narrows the ground state's gap by 0.03 eV. DD-RSH-CAM's share of exact exchange falls from 100% at short range to 8% at long range, which is the inverse of the crystal's electronic permittivity, and is half way between at 0.4 Å.", "As the Fermi level rises through the gap, the defect's charge goes from +1 to −1. (+1/−1) lies 0.54 eV above the valence-band top and 0.81 eV below the conduction-band bottom. It takes more than one electron at once (negative U), and there the charge 0 lies 0.51 eV higher by a hydrogen-like estimate.", "Counting from the valence-band top, the study from r²SCAN+rVV10's energies, in HSE06's gap of 1.4 eV, has (+1/−1) at 0.36 eV. That puts (+1/−1) 1.02 eV below HSE06's conduction-band bottom. Not all of that study's levels are settled.", "At a charge of −1, it has 4 Se at 2.44 to 2.90 Å, where Se had 2 Se at 2.38 Å. At a charge of +1, it has 3 Se at 2.44 to 2.48 Å, where Se had 2 Se at 2.38 Å, and 2 Se atoms have moved 0.8 Å off their sites.", "The remaining notes are on the crystal's structure and ground state.", "The crystal's relaxation began in space group P1 with 6 atoms in the primitive cell, and ended within 0.03 Å of the higher symmetry of space group C2."]}, "run_times": {"this_property": ["Our DFT code, r²SCAN DFPT permittivity and Born charges with their ground state (6 atoms, 168 k-points, 1,014-point k-mesh for the density and further k-points of its own for the field's response): 3.9 min on 16 vCPUs (AMD EPYC).", "Our DFT code, RPA@r²SCAN dielectric matrix at one q-point with its ground state (6 atoms, 4 k-points, 699 empty bands, 150 eV screening cutoff): 11 s on 16 vCPUs (AMD EPYC).", "Our DFT code, DD-RSH-CAM single point (6 atoms, 96 k-points): 2.1 min on 16 vCPUs (AMD EPYC).", "Our DFT code, DD-RSH-CAM's screened stand-in single point with band energies (6 atoms, 96 k-points, bands at 6 k-points): 3.8 min on 16 vCPUs (AMD EPYC).", "Our DFT code, r²SCAN single point, 2 runs (6 atoms): 14 s (60 k-points) and 28 s (252 k-points) on 4 vCPUs (Intel Xeon).", "Our DFT code, r²SCAN single point with band energies, 5 runs (6 atoms): from 8 s (60 k-points, bands at 15 k-points) to 53 s (60 k-points, bands at 166 k-points) on 4 vCPUs, summing to 2.1 min.", "Our DFT code, HSE06 single point with band energies (6 atoms, 96 k-points, bands at 7 k-points): 2.3 min on 16 vCPUs (Intel Xeon).", "Our DFT code, r²SCAN DFPT Γ-point phonons, permittivity and Born charges with their ground state (6 atoms, 168 k-points, 1,014-point k-mesh for the density and further k-points of its own for the field's response): 5.0 min on 16 vCPUs (Intel Xeon).", "pydefect, finite-size charge corrections, 12 runs: 2 to 3 s each on 4 vCPUs (AMD EPYC), summing to 32 s.", "Its runs, timed or not, include those on the perfect crystal, and the semilocal search for the defect's structures."]}}